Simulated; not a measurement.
{"formula": "ZnC6H2O4N2·2H2O", "space_group": "P-1", "property": "point defect", "of": {"defect": "S on O's site", "site": ["O", "2i", 0.3351, 0.6288, 0.3233]}, "method": {"name": "HSE06 supercell at one k-point, with the atoms held where r²SCAN+rVV10 left them after a search in PBEsol, and corrected for its size", "program": "VASP 6.6.1, with our DFT code for the band gap and the permittivities, and pydefect 0.10.1 for the correction", "known_error": "This sort of defect wasn't checked systematically, but donors' levels deeper than 0.1 eV were 0.3 eV from measured ones on average, and anion vacancies' 0.5 eV; it binds localised holes less deeply than our study in r²SCAN, by up to 2 eV in the widest gaps."}, "notes": ["Charges from +2 to −2 were calculated, in a supercell of 84 atoms whose images lie 9.5 Å apart. There, at one mean-value k-point, away from Γ, VASP relaxed 16 defect structures with PBEsol, and then, with r²SCAN+rVV10, the best at each charge that the defect held. A relaxation stops, often at its first step in the second functional, once it is predicted to gain under 4 meV more in the first or 8 meV in the second, and that gain is counted. One that runs out of steps may have up to 50 meV left. The size correction (after Kumagai and Oba) uses a static permittivity of 3.8 to 5.8 by axis. Of three sites it is on the one that is lowest at a charge of 0, by 0.23 and 0.58 eV in PBEsol. Its other charges were started only there, and on another site its levels may differ.", "An electron that might trap itself beside it wasn't sought. Only the nearest neighbours are listed, so longer bonds may be left out.", "The remaining notes are on the crystal's structure and ground state.", "The gap in r²SCAN+rVV10 is typically 20 to 30% too narrow, by our tests."], "caution": "Some of these results are doubtful; see the notes after them.", "structure": {"cell": {"a": 4.973, "b": 6.392, "c": 7.007, "alpha": 100.38, "beta": 102.99, "gamma": 112.57}, "sites": [["Zn", "1a", 0, 0, 0], ["C", "2i", 0.0938, 0.8758, 0.3796], ["C", "2i", 0.1058, 0.8575, 0.576], ["C", "2i", 0.2151, 0.7454, 0.247], ["O", "2i", 0.1916, 0.7724, 0.0697], ["O", "2i", 0.3351, 0.6288, 0.3233], ["O", "2i", 0.4365, 0.287, 0.1323], ["N", "2i", 0.0132, 0.9832, 0.695], ["H", "2i", 0.1978, 0.7459, 0.6371], ["H", "2i", 0.4274, 0.436, 0.1912], ["H", "2i", 0.4182, 0.6934, 0.9452]], "relaxed_in": "r²SCAN+rVV10", "starting_structure": "a measured one from the Crystallography Open Database"}, "values": {"host_band_gap_eV": 3.6, "stable_charges": [1, 0], "transition_levels": [{"charges": "+1/0", "above_valence_band_eV": 0.78, "below_conduction_band_eV": 2.82}]}, "ground_state": {"method": "r²SCAN+rVV10", "program": "our DFT code", "energy_above_hull_meV_per_atom": 150, "magnetic_order": "none"}, "notes_on_the_results": {"notes": ["VASP then ran HSE06 on three of the defect's structures and on the perfect cell, with the atoms held. Those are the states that were stable in r²SCAN or might become so, and the hybrid hasn't tested any other charge. The valence-band top is the perfect cell's highest level, moved by r²SCAN's step from its k-point to the true top, and the gap of 3.6 eV is HSE06's by our DFT code.", "As the Fermi level rises through the gap, the defect's charge goes from +1 to 0. (+1/0) lies 0.78 eV above the valence-band top and 2.82 eV below the conduction-band bottom. No negative state was found to be stable in the gap.", "Counting from the valence-band top, the study from r²SCAN+rVV10's energies, in the same gap, has (+1/0) at 1.14 eV. That study's energy at a charge of +1 isn't plain r²SCAN's, whose self-interaction tends to spread a carrier. The trapped hole's energy is taken from its orbital, as calculated in the same structure without that carrier.", "At a charge of 0, it has 1 C at 1.67 Å and 1 H at 1.98 Å, where O had 1 C at 1.24 Å and 1 H at 1.67 Å, and lies 0.4 Å off the site. At a charge of +1, with one unpaired electron and 79% of the atoms' spin on one S, it has 1 C at 1.69 Å, where O had 1 C at 1.24 Å, and lies 0.5 Å off the site, and one H atom has moved 1.0 Å away from the defect's site.", "At a charge of +1, HSE06 leaves a force of 0.9 eV/Å, net of any in the perfect cell, on an atom, so that state might gain up to some tenths of an eV by relaxing. With self-interaction taken out, the study in r²SCAN traps a hole 1.14 eV from the valence-band top, at a charge of +1. Methods can differ by half an eV or more on such a carrier, even on one structure.", "HSE06 often makes so wide a gap too narrow, by a few tenths of an eV or, in the widest, by over 2 eV, so levels may lie further from one edge or both than is given, and one just inside the true gap may be missed.", "The remaining notes are on the crystal's structure and ground state.", "Its volume ends 6% smaller than in the measured structure from which it began. The calculation leaves out thermal and zero-point expansion."]}, "run_times": {"this_property": ["Our DFT code, r²SCAN single point (21 atoms, 60 k-points): 9 s on 4 vCPUs (AMD EPYC).", "Our DFT code, r²SCAN single point (21 atoms, 240 k-points): 13 s on 16 vCPUs (AMD EPYC).", "Our DFT code, r²SCAN single point with band energies, 3 runs (21 atoms, 60 k-points): from 6 s (bands at 30 k-points) to 10 s (bands at 212 k-points) on 16 vCPUs (AMD EPYC), summing to 23 s.", "Our DFT code, HSE06 single point with band energies (21 atoms, 60 k-points, bands at 3 k-points): 54 s on 16 vCPUs (AMD EPYC).", "Our DFT code, r²SCAN single point with band energies (21 atoms, 108 k-points, bands at 4 k-points): 5 s on 16 vCPUs (AMD EPYC).", "Our DFT code, r²SCAN DFPT Γ-point phonons, permittivity and Born charges with their ground state (21 atoms, 96 k-points, further k-points of its own for the field's response): 80 s on 16 vCPUs (Intel Xeon).", "pydefect, finite-size charge corrections, 35 runs: 2 to 7 s each on 4 vCPUs (AMD EPYC), summing to 2.3 min.", "Its runs, timed or not, include those on the perfect crystal, and the semilocal search for the defect's structures."]}}